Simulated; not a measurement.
{"step": "AlClF2* → AlClF* + F*", "face": "D0₂₃-ZrAl₃(110)", "about": "Part of a network of reactions for the thermal atomic layer deposition of ZrAl3 on itself. The slab was cut from the crystal at rev-vdW-DF2's lattice (a = 4.007, c = 17.296 Å), and is 8.6 Å thick, with its lowest 57% of atoms held and Al outermost. In rev-vdW-DF2 it had the lowest surface energy of 26 endings of 5 low-index faces that aren't polar, each in its smallest cell, at chemical potentials midway between those of the film's equilibria with its two neighbouring solids. In rev-vdW-DF2's tests of this slab with Cl, CO and an adatom, a finer k-mesh than the energies' moved an energy of adsorption by up to 0.03 eV (1.9%), a wider cell (where the site was the same) by 0.01 eV (0.7%), and more held layers by 0.05 eV (3.6%), where the percentages are of those energies' mean size. The film is taken to be this form of the crystal, though it may grow in another, or be amorphous.", "method": "Plane-wave PAW DFT in our DFT code. rev-vdW-DF2 made the structures and vibrations, from starts that learned potentials proposed, and r²SCAN+rVV10, optB88-vdW and RPBE are single points on those structures. optB88-vdW is close kin to rev-vdW-DF2, so their agreement shows little, and RPBE has no dispersion, so it binds large fragments too weakly. A star marks what is adsorbed. Each fragment is alone in its cell on a clean face, where a film that grows is crowded and rough. Energies are electronic, with no zero-point energy unless they say so. The slab is Al66Zr18, with its lowest 48 atoms held, in a cell of 1.47 nm² by 25 Å, with a dipole correction. Its k-mesh is 2×2 shifted for structures and 3×3 shifted for energies, which are extrapolated from a Gaussian smearing of 0.2 eV. Each energy had a search for lower electronic states. rev-vdW-DF2's also tested for a magnet, and the other methods have spin only where it found one. Wavenumbers are with the slab held still, so by the reduced mass the stretch of a bond to one of its atoms is too low, by up to about half where that atom is much the lighter. Reactants and products are each at their lowest found, and apart, from runs that aren't among those timed here. Free molecules and solids were relaxed in rev-vdW-DF2 too, in cells and meshes of their own, and each method has one cutoff for them and the slab. Atoms count as bonded within 1.22 times the sum of their covalent radii plus 0.1 Å, and hollows of different stacking aren't told apart.", "search": "The learned potential PET-MAD began 18 scans and 40 guesses with the bonds half made, and refined the lowest, which it also tried at 24 other places. Another learned potential climbed from 32 copies of the lowest tops. DFT tried 3 of the lowest paths, and a lower one may exist. Moves between sites and conformers are taken to be faster than the step. One calculator jumped between all these structures, which is the likely cause of any warning on its trajectory's energy.", "known_errors": ["Against 15 barriers of small molecules on Ru, Rh, Ir and NiAl, derived from measurements (three are those of functionals that match molecular beams, one of them RPBE), the mean absolute error was 0.41 eV (46% of the mean size) in rev-vdW-DF2, 0.50 (55%) in r²SCAN+rVV10, 0.35 (39%) in optB88-vdW and 0.16 (18%) in RPBE. On average rev-vdW-DF2 put the 7 from the gas 0.56 eV (77%) too low, the 5 splittings on the surface 0.29 eV (31%) too low and the 3 recombinations 0.28 eV (22%) too high. In rev-vdW-DF2, 29 differences between them of over 0.2 eV (0.87 on average) were 58% off, and 86% had the right sign. So rev-vdW-DF2 missed our pass mark (0.2 eV and 25%, with differences under 50% off and 85% right in sign). RPBE met it. Trends between faces are barely tested. No measured case had a halogen, a precursor or a large ligand, or was on Mo or a silicide.", "In all 26 whole reactions that were checked against tabulated enthalpies (of metal halides, carbonyls and RuO₄), all four methods put the way from the gaseous precursor to the film too far uphill, by a mean 1.6 to 1.9 eV a molecule (47% to 57% of the mean size). Their spread doesn't show this error, and how it's shared among the steps is unknown.", "A random 162 steps were searched again on PET-MAD alone, about three times as hard and from another seed. In rev-vdW-DF2 its top was over 0.1 eV lower (about 14% of a typical barrier) in 24, and that much higher in 11. Only 10 of the lower ones were converged saddles that lead to the products, and those were at most 0.5 eV lower.", "As a test of the program alone, VASP made r²SCAN+rVV10 single points on the same structures for 1099 steps of smaller fragments without spin. Its barriers differed from our DFT code's by a mean 0.004 eV (0.6% of their mean size), and by at most 0.03."], "outcome": "The top is a saddle that was converged on DFT's forces, with a negative curvature along its mode. DFT relaxations from its two sides gave the structures before and after it. Those could stop at 0.05 eV/Å, so either may be a shelf and no true minimum.", "top_above_the_reactants_eV": {"rev-vdW-DF2": 0.51, "r²SCAN+rVV10": 0.61, "optB88-vdW": 0.52, "RPBE": 0.45, "range": "0.16 eV, 31% of their mean size (0.10 eV without RPBE)"}, "top_above_the_free_molecule_eV": {"rev-vdW-DF2": -1.82, "r²SCAN+rVV10": -1.95, "optB88-vdW": -1.82, "RPBE": -1.23, "range": "0.72 eV, 42% of their mean size (0.13 eV without RPBE)", "signs": "agree"}, "reaction_energy_eV": {"rev-vdW-DF2": 0.26, "r²SCAN+rVV10": 0.32, "optB88-vdW": 0.3, "RPBE": 0.23, "range": "0.09 eV, 32% of their mean size (0.06 eV without RPBE)", "signs": "agree"}, "rates": {"about": "By transition-state theory, at kT/h over the highest in free energy of the top and the two sides, with no tunnelling, diffusion or count of equivalent paths. Where two fragments meet, a constant is per site, and is to be multiplied by both coverages. The adsorbate's atoms vibrate harmonically on a rigid slab, with imaginary modes and those under 50 cm⁻¹ raised to that, which understates the entropy of what is loosely bound.", "°C": [200, 300, 400], "forward": {"rev-vdW-DF2_zero_point_change_to_the_top_eV": -0.02, "rev-vdW-DF2_prefactor_over_the_top_at_300_°C_per_s": "1.1e+13", "log10_rate_constant_per_s": {"rev-vdW-DF2": [7.8, 8.8, 9.4], "r²SCAN+rVV10": [6.8, 7.9, 8.7], "optB88-vdW": [7.7, 8.7, 9.4], "RPBE": [8.5, 9.3, 9.9], "range": [1.7, 1.4, 1.2], "range_without_RPBE": [1.0, 0.9, 0.7]}}, "backward": {"rev-vdW-DF2_zero_point_change_to_the_top_eV": -0.01, "rev-vdW-DF2_prefactor_over_the_top_at_300_°C_per_s": "5.4e+12", "log10_rate_constant_per_s": {"rev-vdW-DF2": [10.2, 10.6, 10.9], "r²SCAN+rVV10": [9.7, 10.2, 10.6], "optB88-vdW": [10.4, 10.8, 11.1], "RPBE": [10.5, 10.9, 11.2], "range": [0.8, 0.7, 0.6], "range_without_RPBE": [0.7, 0.6, 0.5]}}, "from_the_gas": {"about": "Of an ideal gas that is trapped at every collision, and then either leaves or takes this step, on 15 sites a nm².", "collisions_per_site_and_s_at_10_Pa": [8100.0, 7300.0, 6800.0], "log10_chance_per_collision": {"rev-vdW-DF2": [0.0, 0.0, 0.0], "r²SCAN+rVV10": [0.0, 0.0, 0.0], "optB88-vdW": [0.0, 0.0, 0.0], "RPBE": [0.0, 0.0, 0.0], "range": [0.0, 0.0, 0.0], "range_without_RPBE": [0.0, 0.0, 0.0]}}}, "in_rev-vdW-DF2": {"apart": {"AlClF2*": "Al to 2 Al and 1 Zr; F to 1 Al (×2)", "AlClF*": "Al to 4 Al and 1 Zr; F to 1 Al", "F*": "F to 2 Al"}, "along_the_path": {"before": {"eV_against_the_top_on_the_structures_mesh": -0.5, "parting_Al1–F3_Å": 1.84, "bonded": "Al to 4 Al and 1 Zr; F to 1 Al (×2)"}, "top": {"eV_against_the_top_on_the_structures_mesh": 0.0, "parting_Al1–F3_Å": 3.15, "bonded": "Al to 4 Al and 1 Zr; F to 1 Al (×2)"}, "after": {"eV_against_the_top_on_the_structures_mesh": -0.25, "parting_Al1–F3_Å": 3.68, "bonded": "Al to 4 Al and 1 Zr; F to 2 Al; F to 1 Al"}}, "at_the_top": {"bonds_to_the_slab_Å": {"Al1–Zr(s)": [2.74], "Al1–Al(s)": [2.82, 2.9, 3.0, 3.16], "F3–Al(s)": [1.73], "F4–Al(s)": [1.91]}, "own_bonds_Å": {"Al1–Cl2": 2.12, "Al1–F4": 1.84}, "bader_charge_e": -1.58, "bader_charges_e": {"Al1": 1.11, "Cl2": -0.81, "F3": -0.92, "F4": -0.97}, "work_function_eV": {"clean": 4.21, "with_it": 4.76}, "d_band_centre_of_the_bonded_atoms_when_clean_eV": 1.24, "largest_move_of_a_slab_atom_Å": 0.18, "wavenumbers_cm-1": "76i 42 59 101 112 136 187 195 314 471 511 520", "structure_Å": "Al1 0.00 0.00 1.24; Cl2 0.99 0.36 3.09; F3 0.18 -3.12 1.64; F4 -1.80 0.06 1.62; Zr(s) 0.29 -0.22 -1.47; Al(s) 2.82 -0.68 -0.01; Al(s) 0.86 -2.64 0.12; Al(s) -2.42 0.27 -0.17; Al(s) -0.28 2.41 -0.35"}}, "notes": ["No barrier was sought between the gas and its adsorbed state."], "run_times": ["a search for a fragment's poses with the learned potential PET-MAD (88 atoms): 436 s on 16 vCPUs (Intel Xeon).", "a search for a step's saddles with the learned potential PET-MAD (88 atoms): 922 s on 16 vCPUs (AMD EPYC).", "rev-vdW-DF2 search for a saddle and its ends in our DFT code, with the learned potential PET-MAD choosing the steps (88 atoms): 886 s on 16 vCPUs (AMD EPYC).", "rev-vdW-DF2 relaxation of a slab in our DFT code (84 atoms): 34 s on 16 vCPUs (Intel Xeon).", "rev-vdW-DF2 single point on a slab in our DFT code, with a search for lower electronic states, 3 runs (84 to 88 atoms): 63 to 272 s each on 16 vCPUs (AMD EPYC, Intel Xeon).", "r²SCAN+rVV10 single point on a slab in our DFT code, with a search for lower electronic states, 2 runs (84 to 88 atoms): 99 to 149 s each on 16 vCPUs (AMD EPYC).", "optB88-vdW single point on a slab in our DFT code, with a search for lower electronic states, 2 runs (84 to 88 atoms): 56 to 88 s each on 16 vCPUs (AMD EPYC, Intel Xeon).", "RPBE single point on a slab in our DFT code, with a search for lower electronic states, 2 runs (84 to 88 atoms): 31 to 40 s each on 16 vCPUs (AMD EPYC).", "searches for saddles and their ends with a learned potential, and not DFT (88 atoms): 6 s on one shared H100.", "rev-vdW-DF2 force constants of an adsorbate by finite differences in our DFT code (88 atoms): 342 s on 16 vCPUs (Intel Xeon)."]}